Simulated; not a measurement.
{"formula": "Cu2IrO6", "space_group": "Pnnm", "property": "Mössbauer parameters", "of": {"nucleus": "193Ir"}, "method": {"name": "r²SCAN", "program": "dft", "known_error": "These runs use's own PAW data, which differ from the ground state's."}, "notes": ["Spin–orbit coupling is left out, which can move the gradients at and beside Ir. In our tests it moved some heavy elements' by next to nothing, and Bi's in Bi₂Se₃ by over half.", "The remaining notes are on the crystal's structure and ground state.", "r²SCAN binds monovalent Cu in oxides too weakly against divalent Cu and the metal, by about 0.1 eV for each Cu atom in our test against measurement. So it makes Cu₂O unstable against CuO and Cu, though the real one is stable."], "caution": "The crystal's structure or ground state is in some doubt; see the notes after the results.", "structure": {"cell": {"a": 4.377, "b": 5.331, "c": 8.04}, "sites": [["Cu", "4e", 0, 0, 0.1823], ["Ir", "2c", 0, 0.5, 0], ["O", "4g", 0.2032, 0.1645, 0], ["O", "8h", 0.2446, 0.6491, 0.164]], "relaxed_in": "r²SCAN", "starting_structure": "a calculated one from the Alexandria database"}, "values": {"sites": {"Ir": {"isomer_shift_mm_per_s": 0.94, "quadrupole_splitting_mm_per_s": -2.21, "Vzz_1e21_V_per_m2": -14.3, "asymmetry": 0.19, "Vzz_axis": "along b"}}}, "ground_state": {"method": "r²SCAN", "program": "dft", "energy_above_hull_meV_per_atom": 118, "magnetic_order": "none"}, "notes_on_the_results": {"notes": ["The parameters are for atoms at rest. Velocities are for the γ ray of 73 keV. The splitting has the sign of eQVzz, for the ground level's tabulated quadrupole moment Q of +751 mb (Stone, IAEA, INDC(NDS)-0833, 2021).", "By Löwdin's projections in the DFT code, Ir's d orbitals hold 6.63 electrons, and dxy + dx²−y² − (dxz + dyz)/2 − dz² is −0.24, with z along the axis of Vzz. These counts move charge from anions to cations, so they compare only between sites with like neighbours, and to about 0.03 electron. A positive imbalance makes Vzz more positive, but uneven p orbitals, which aren't counted, often outweigh it.", "The isomer shift is against Ir metal, from the density at the nucleus by a straight line that is fitted to the measured shifts of 7 sites. So few sites make the known error itself unsure, and five of them are complex ions, which we calculated in salts of our own choice.", "The remaining notes are on the crystal's structure and ground state.", "By the formula's charges, there are holes on its Cu or its anions, which r²SCAN may spread too far. So the real crystal may have moments or a gap, as most other salts with such holes do in our calculations."]}, "run_times": {"this_property": ["r²SCAN single point with electric field gradients (18 atoms, 972 k-points): 2.2 min on 4 vCPUs (Intel Xeon).", "r²SCAN single point with electric field gradients on a coarser k-mesh as a check (18 atoms, 480 k-points): 29 s on 4 vCPUs (Intel Xeon).", "r²SCAN single point (18 atoms, 480 k-points): 15 s on 16 vCPUs (AMD EPYC).", "Together these used 15 vCPU-minutes."]}}